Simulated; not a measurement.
{"material": "amorphous MgO on In₂AsP", "family": "amorphous insulators on silicon, germanium and other cubic channels", "design": {"channel": "In2AsP", "host": "Mg", "guest": null, "share": 0.4, "nitrogen": 0}, "what": "one periodic stack of amorphous MgO and In₂AsP(001), with two interfaces", "formula": "In48Mg95As20O107P20", "method": "A stack is periodic, with two abrupt interfaces on In₂AsP(001), and has no native oxide, interlayer, hydrogen or fixed charge. Both of the channel's faces end in In. The insulator has just enough extra anions to take the electrons of the faces' cut bonds. The channel is an unstrained, ordered cell of eight atoms, and not a random alloy. The insulator was melted and quenched between the faces by the learned potential PET-MAD, with every mass set to 25 u, under restraints that keep the channel whole, its back bonds free of anions, the anions apart and the film unpolarised. Then r²SCAN relaxed it for up to about eight steps at one k-point, with the channel's inner planes held, and lined up the two sides by the potentials at their atoms. The insulator's edges are medians over 6 cells of the glass alone, which PET-MAD quenched and r²SCAN relaxed. They are from PBE0 with 1/ε∞ of exact exchange, in one snapshot of PET-MAD's zero-point and 300 K vibrations. The channel's edges are HSE06's at r²SCAN's lattice, with the valence edge raised as spin–orbit coupling raises r²SCAN's. The code is our DFT code, but for the channel's lattice and spin–orbit shift and the glass's ε∞, which are VASP's.", "check_against_measurements": {"summary": "This method failed its check, against internal photoemission from one group on 12 channels and photoemission from seven groups on silicon. Between channels, a change in the insulator's conduction edge over the channel's valence edge was 0.68 eV off (root mean square), where 0.5 was allowed and predicting no change gives 0.70. A change of insulator was 0.69 eV off for electrons, against 0.64, and 0.87 for holes, against 0.92. Without silica, both were about twice as far off as predicting no change. Against internal photoemission, the conduction edges of insulators other than silica lay 0.5 eV too low on silicon, on average, and 0.5 eV too high on germanium. Barriers for holes were 0.7 eV too high on average, and Al₂O₃'s and HfO₂'s on silicon 0.9 to 2.3 eV too high. Nine of the alloy channels weren't compared, SiGe among them. The channel's gap, which the barrier for electrons subtracts, is unchecked, as are the density, the permittivity and the bonds.", "properties": {}}, "caveats": ["The potential feels no long-range field, and it sets where the ions near the interface end up, and so the interface's dipole. Melting eight pairs again in r²SCAN moved their mean barriers by up to 0.7 eV, and the standard errors leave that out.", "A stack has a gap if r²SCAN gives it over 0.3 eV at its one k-point. The others are averaged in, and the mean is unsound if they are the majority.", "By our own rule, a cell is partly crystallised if its cations' strongest Bragg peak is over half a perfect crystal's. Glassy ones have 0.15 to 0.4 of it, and some lie between.", "The hybrid's gaps of these glasses can miss those of real films by about 2 eV either way. Silica's is 9.9 eV against a measured 8.9 (Afanas'ev and Stesmans, 2000)."], "this_stack": {"electron_barrier_ev": 2.619, "hole_barrier_ev": 2.298, "r2scan_gap_at_one_k_point_ev": 1.559}, "mean_of_all_stacks": {"electron_barrier_ev": 2.542, "hole_barrier_ev": 2.375, "percent_with_a_gap": 100.0}, "partly_crystallised": false, "strongest_bragg_peak_of_the_cations": 0.207, "mean_atom_of_the_channel_faces": {"bonds_to_insulator_anions": 2.125, "bonds_to_insulator_cations": 0.75, "bonds_along_the_face": 0.0, "share_with_under_four_bonds": 0.0}, "largest_force_left_ev_angstrom": 0.082, "quench_ps": 14.1, "structure_from_learned_potential": {"lattice_angstrom": [[12.012, 0.0, 0.0], [0.0, 12.012, 0.0], [0.0, 0.0, 33.693]], "sites_fractional": [["In", 0.0189, 0.0245, 0.4462], ["In", 0.2459, 0.2584, 0.4412], ["In", 0.9861, 0.4868, 0.4496], ["In", 0.2653, 0.7794, 0.4469], ["In", 0.4684, 0.9927, 0.4549], ["In", 0.7631, 0.2735, 0.4388], ["In", 0.4745, 0.4534, 0.4507], ["In", 0.7828, 0.7895, 0.4368], ["P", 0.1209, 0.387, 0.4014], ["As", 0.3793, 0.1258, 0.4019], ["P", 0.1331, 0.8843, 0.402], ["As", 0.3802, 0.6218, 0.4081], ["P", 0.6181, 0.3776, 0.4002], ["As", 0.8795, 0.1313, 0.3993], ["P", 0.6181, 0.8885, 0.4053], ["As", 0.8783, 0.6229, 0.4013], ["In", 0.0086, 0.2562, 0.3557], ["In", 0.2499, 0.0031, 0.3558], ["In", 0.0112, 0.7536, 0.3577], ["In", 0.2498, 0.5082, 0.3579], ["In", 0.5062, 0.2474, 0.3553], ["In", 0.7443, 0.0025, 0.3573], ["In", 0.5063, 0.7504, 0.3595], ["In", 0.7456, 0.5034, 0.3558], ["P", 0.125, 0.125, 0.3119], ["As", 0.375, 0.375, 0.3119], ["P", 0.125, 0.625, 0.3119], ["As", 0.375, 0.875, 0.3119], ["P", 0.625, 0.125, 0.3119], ["As", 0.875, 0.375, 0.3119], ["P", 0.625, 0.625, 0.3119], ["As", 0.875, 0.875, 0.3119], ["In", 0.004, 0.0, 0.2674], ["In", 0.246, 0.25, 0.2674], ["In", 0.004, 0.5, 0.2674], ["In", 0.246, 0.75, 0.2674], ["In", 0.504, 0.0, 0.2674], ["In", 0.746, 0.25, 0.2674], ["In", 0.504, 0.5, 0.2674], ["In", 0.746, 0.75, 0.2674], ["P", 0.125, 0.375, 0.2228], ["As", 0.375, 0.125, 0.2228], ["P", 0.125, 0.875, 0.2228], ["As", 0.375, 0.625, 0.2228], ["P", 0.625, 0.375, 0.2228], ["As", 0.875, 0.125, 0.2228], ["P", 0.625, 0.875, 0.2228], ["As", 0.875, 0.625, 0.2228], ["In", 0.004, 0.25, 0.1783], ["In", 0.246, 0.0, 0.1783], ["In", 0.004, 0.75, 0.1783], ["In", 0.246, 0.5, 0.1783], ["In", 0.504, 0.25, 0.1783], ["In", 0.746, 0.0, 0.1783], ["In", 0.504, 0.75, 0.1783], ["In", 0.746, 0.5, 0.1783], ["P", 0.125, 0.125, 0.1337], ["As", 0.375, 0.375, 0.1337], ["P", 0.125, 0.625, 0.1337], ["As", 0.375, 0.875, 0.1337], ["P", 0.625, 0.125, 0.1337], ["As", 0.875, 0.375, 0.1337], ["P", 0.625, 0.625, 0.1337], ["As", 0.875, 0.875, 0.1337], ["In", 0.9988, 0.0041, 0.0894], ["In", 0.2498, 0.2449, 0.087], ["In", 0.0099, 0.4938, 0.0896], ["In", 0.25, 0.7454, 0.0904], ["In", 0.5067, 0.9987, 0.087], ["In", 0.7512, 0.2475, 0.0894], ["In", 0.5054, 0.5004, 0.089], ["In", 0.7412, 0.7572, 0.0883], ["P", 0.1229, 0.3673, 0.0426], ["As", 0.3795, 0.12, 0.0393], ["P", 0.1285, 0.8781, 0.0483], ["As", 0.3707, 0.6188, 0.0435], ["P", 0.6399, 0.3809, 0.0449], ["As", 0.8721, 0.1249, 0.0403], ["P", 0.6268, 0.878, 0.0391], ["As", 0.8857, 0.633, 0.0481], ["In", 0.0214, 0.2263, 0.9961], ["In", 0.2354, 0.9893, 0.9966], ["In", 0.0248, 0.7467, 0.0045], ["In", 0.2361, 0.4934, 0.9967], ["In", 0.5132, 0.2639, 0.0017], ["In", 0.7265, 0.0279, 0.9919], ["In", 0.494, 0.7486, 0.9963], ["In", 0.7571, 0.5199, 0.0031], ["Mg", 0.8813, 0.935, 0.6428], ["O", 0.5985, 0.3714, 0.6496], ["Mg", 0.7935, 0.0035, 0.8129], ["O", 0.9795, 0.2831, 0.5538], ["O", 0.095, 0.0139, 0.7997], ["Mg", 0.9025, 0.2166, 0.5084], ["Mg", 0.5154, 0.7173, 0.5879], ["O", 0.004, 0.4074, 0.6291], ["O", 0.6659, 0.8142, 0.724], ["O", 0.482, 0.0732, 0.5111], ["Mg", 0.2987, 0.7019, 0.7569], ["Mg", 0.3223, 0.8987, 0.9052], ["O", 0.23, 0.2419, 0.5449], ["Mg", 0.9215, 0.5352, 0.6689], ["O", 0.0472, 0.8032, 0.738], ["O", 0.3333, 0.0607, 0.9162], ["O", 0.4655, 0.8862, 0.958], ["O", 0.5045, 0.9986, 0.6663], ["O", 0.8093, 0.0016, 0.9399], ["O", 0.4188, 0.2236, 0.6723], ["Mg", 0.7834, 0.2843, 0.84], ["Mg", 0.4509, 0.3908, 0.6737], ["Mg", 0.1072, 0.987, 0.6713], ["O", 0.7886, 0.5411, 0.5318], ["O", 0.967, 0.0655, 0.509], ["O", 0.5777, 0.8193, 0.8064], ["Mg", 0.6391, 0.8349, 0.5258], ["Mg", 0.4918, 0.4963, 0.5449], ["O", 0.0046, 0.2159, 0.7182], ["O", 0.1238, 0.6227, 0.9747], ["O", 0.8412, 0.857, 0.7937], ["O", 0.985, 0.4842, 0.7714], ["O", 0.0745, 0.2618, 0.7915], ["Mg", 0.9355, 0.3291, 0.7556], ["O", 0.5459, 0.6949, 0.5295], ["O", 0.5965, 0.138, 0.968], ["O", 0.6175, 0.1452, 0.5981], ["Mg", 0.9848, 0.758, 0.6012], ["Mg", 0.8662, 0.9247, 0.509], ["O", 0.9751, 0.2841, 0.9397], ["O", 0.1549, 0.1903, 0.6343], ["Mg", 0.4739, 0.0453, 0.9447], ["Mg", 0.7109, 0.9984, 0.5838], ["O", 0.204, 0.0246, 0.7212], ["Mg", 0.828, 0.5191, 0.7435], ["Mg", 0.0738, 0.8837, 0.9176], ["Mg", 0.2168, 0.5651, 0.6818], ["Mg", 0.0087, 0.5005, 0.8335], ["Mg", 0.3806, 0.2896, 0.7647], ["Mg", 0.2877, 0.3929, 0.5338], ["O", 0.7305, 0.23, 0.4994], ["Mg", 0.564, 0.9594, 0.8428], ["Mg", 0.2263, 0.0528, 0.6051], ["O", 0.453, 0.4249, 0.7792], ["O", 0.6263, 0.6179, 0.9785], ["Mg", 0.8926, 0.1238, 0.907], ["Mg", 0.595, 0.3134, 0.5948], ["Mg", 0.4118, 0.7978, 0.8216], ["Mg", 0.1537, 0.9091, 0.7576], ["O", 0.7863, 0.2877, 0.7796], ["Mg", 0.1482, 0.1739, 0.7435], ["O", 0.4077, 0.9901, 0.8324], ["O", 0.9435, 0.9786, 0.6939], ["O", 0.2949, 0.4313, 0.6524], ["Mg", 0.1994, 0.2807, 0.83], ["O", 0.7185, 0.9792, 0.5248], ["O", 0.8952, 0.0956, 0.8455], ["O", 0.8551, 0.0672, 0.7632], ["Mg", 0.1201, 0.303, 0.5902], ["O", 0.8726, 0.7709, 0.6452], ["O", 0.1416, 0.7098, 0.5826], ["Mg", 0.2593, 0.2746, 0.6706], ["Mg", 0.6121, 0.3617, 0.7809], ["O", 0.9441, 0.5945, 0.5811], ["O", 0.3807, 0.4772, 0.874], ["O", 0.145, 0.1375, 0.4649], ["O", 0.4505, 0.3824, 0.9642], ["Mg", 0.1339, 0.8351, 0.5421], ["Mg", 0.4164, 0.6371, 0.8923], ["O", 0.2143, 0.2576, 0.8883], ["O", 0.2487, 0.6758, 0.8857], ["O", 0.4604, 0.3356, 0.5591], ["O", 0.6458, 0.3783, 0.8364], ["O", 0.214, 0.7384, 0.5034], ["Mg", 0.1526, 0.4298, 0.7642], ["O", 0.761, 0.7505, 0.498], ["O", 0.3767, 0.0779, 0.5858], ["O", 0.6915, 0.1188, 0.7051], ["O", 0.5808, 0.8868, 0.5775], ["Mg", 0.8011, 0.5165, 0.5902], ["Mg", 0.248, 0.9799, 0.8225], ["O", 0.7618, 0.5421, 0.6468], ["O", 0.3377, 0.5554, 0.5405], ["O", 0.2325, 0.4347, 0.9395], ["O", 0.415, 0.6472, 0.7939], ["Mg", 0.2434, 0.7014, 0.9448], ["Mg", 0.6686, 0.6154, 0.5054], ["O", 0.874, 0.4079, 0.704], ["O", 0.8585, 0.068, 0.5935], ["O", 0.7584, 0.6652, 0.8279], ["Mg", 0.4686, 0.1194, 0.6288], ["Mg", 0.6358, 0.117, 0.5212], ["Mg", 0.519, 0.5556, 0.7545], ["O", 0.4851, 0.256, 0.8925], ["O", 0.6788, 0.5191, 0.7675], ["Mg", 0.8448, 0.8551, 0.9176], ["O", 0.9538, 0.8497, 0.874], ["O", 0.1514, 0.4591, 0.5664], ["Mg", 0.0803, 0.5502, 0.6103], ["O", 0.2549, 0.9348, 0.6472], ["Mg", 0.9845, 0.7471, 0.6876], ["Mg", 0.1055, 0.3547, 0.9175], ["Mg", 0.3887, 0.1427, 0.8673], ["O", 0.5737, 0.0163, 0.8972], ["O", 0.1858, 0.9035, 0.8695], ["O", 0.1573, 0.1335, 0.9773], ["Mg", 0.9008, 0.7516, 0.8325], ["Mg", 0.9922, 0.5981, 0.9341], ["Mg", 0.3773, 0.7223, 0.5231], ["Mg", 0.3523, 0.9531, 0.6966], ["Mg", 0.9018, 0.6681, 0.5277], ["O", 0.4724, 0.7879, 0.8765], ["O", 0.58, 0.7265, 0.6459], ["O", 0.59, 0.4734, 0.4971], ["Mg", 0.4425, 0.6902, 0.6781], ["O", 0.7488, 0.3575, 0.5781], ["Mg", 0.9213, 0.9159, 0.748], ["O", 0.0411, 0.0448, 0.9083], ["Mg", 0.4759, 0.0931, 0.7896], ["O", 0.8828, 0.3626, 0.4749], ["O", 0.1956, 0.5821, 0.7408], ["O", 0.2429, 0.3072, 0.7316], ["O", 0.1993, 0.4494, 0.822], ["O", 0.0532, 0.4967, 0.8933], ["Mg", 0.1789, 0.1201, 0.9194], ["Mg", 0.754, 0.3742, 0.6655], ["O", 0.3114, 0.6602, 0.6461], ["O", 0.0261, 0.5629, 0.5029], ["Mg", 0.8623, 0.3826, 0.9095], ["Mg", 0.3886, 0.1918, 0.5452], ["Mg", 0.7426, 0.505, 0.8252], ["Mg", 0.5746, 0.862, 0.9166], ["Mg", 0.1325, 0.1274, 0.5219], ["O", 0.3339, 0.1927, 0.8112], ["Mg", 0.2154, 0.5151, 0.8811], ["O", 0.0374, 0.6668, 0.8202], ["O", 0.4976, 0.544, 0.6964], ["O", 0.8678, 0.4263, 0.8517], ["Mg", 0.3432, 0.5367, 0.6081], ["O", 0.475, 0.0038, 0.7414], ["Mg", 0.9811, 0.2989, 0.6701], ["Mg", 0.0431, 0.6448, 0.7608], ["Mg", 0.5332, 0.4086, 0.8729], ["Mg", 0.7208, 0.7577, 0.7777], ["Mg", 0.1605, 0.7554, 0.8433], ["Mg", 0.9899, 0.4509, 0.5453], ["Mg", 0.9931, 0.9931, 0.5725], ["Mg", 0.9754, 0.1337, 0.7968], ["O", 0.5366, 0.2243, 0.7579], ["O", 0.5064, 0.5529, 0.5988], ["O", 0.3908, 0.791, 0.7197], ["Mg", 0.733, 0.3909, 0.5193], ["Mg", 0.8747, 0.1214, 0.7079], ["O", 0.8373, 0.2313, 0.653], ["O", 0.0654, 0.6174, 0.6637], ["O", 0.7184, 0.9597, 0.6444], ["Mg", 0.5757, 0.885, 0.6344], ["O", 0.7726, 0.243, 0.8981], ["Mg", 0.6289, 0.1732, 0.9072], ["Mg", 0.5969, 0.5441, 0.6468], ["Mg", 0.7463, 0.7152, 0.6769], ["O", 0.3719, 0.8032, 0.5742], ["O", 0.3451, 0.363, 0.4769], ["Mg", 0.7077, 0.6236, 0.9261], ["Mg", 0.5193, 0.8501, 0.7501], ["Mg", 0.4318, 0.9494, 0.5575], ["Mg", 0.5072, 0.5283, 0.9539], ["O", 0.966, 0.7676, 0.947], ["O", 0.7058, 0.7745, 0.9051], ["Mg", 0.3577, 0.5031, 0.8153], ["Mg", 0.1726, 0.6046, 0.5351], ["Mg", 0.3543, 0.3423, 0.9169], ["Mg", 0.0239, 0.9864, 0.854], ["Mg", 0.6546, 0.9621, 0.6996], ["O", 0.8704, 0.6527, 0.7161], ["O", 0.3986, 0.8543, 0.4807], ["O", 0.398, 0.6489, 0.9513], ["O", 0.9589, 0.8307, 0.5458], ["O", 0.6416, 0.0651, 0.8092], ["O", 0.8338, 0.5243, 0.9438], ["O", 0.1522, 0.996, 0.5554], ["Mg", 0.2562, 0.7905, 0.617], ["Mg", 0.517, 0.137, 0.7084], ["O", 0.2552, 0.8233, 0.7958], ["Mg", 0.865, 0.2403, 0.5944], ["O", 0.2146, 0.8635, 0.9513], ["Mg", 0.7157, 0.1276, 0.646], ["Mg", 0.6244, 0.7162, 0.8553], ["O", 0.5791, 0.5633, 0.8967], ["O", 0.0344, 0.9153, 0.6223], ["Mg", 0.7017, 0.1546, 0.7633], ["O", 0.905, 0.8945, 0.4547]]}, "structure_after_r2scan": {"lattice_angstrom": [[12.012, 0.0, 0.0], [0.0, 12.012, 0.0], [0.0, 0.0, 33.693]], "sites_fractional": [["In", 0.0129, 0.0212, 0.4469], ["In", 0.2411, 0.2534, 0.441], ["In", 0.9807, 0.4817, 0.4503], ["In", 0.2607, 0.7771, 0.447], ["In", 0.4657, 0.9895, 0.456], ["In", 0.7563, 0.2692, 0.4389], ["In", 0.4677, 0.4491, 0.4511], ["In", 0.7777, 0.7863, 0.4371], ["P", 0.1176, 0.3842, 0.4014], ["As", 0.378, 0.1236, 0.4023], ["P", 0.129, 0.8829, 0.402], ["As", 0.3767, 0.6196, 0.4084], ["P", 0.6138, 0.377, 0.4002], ["As", 0.8755, 0.1289, 0.3994], ["P", 0.6145, 0.887, 0.4052], ["As", 0.8754, 0.6203, 0.4017], ["In", 0.0056, 0.2534, 0.3562], ["In", 0.2482, 0.0015, 0.3565], ["In", 0.0084, 0.7509, 0.3583], ["In", 0.2478, 0.5058, 0.3584], ["In", 0.5038, 0.2452, 0.3556], ["In", 0.742, 1.0, 0.3576], ["In", 0.503, 0.7476, 0.3601], ["In", 0.7435, 0.5011, 0.3563], ["P", 0.125, 0.125, 0.3119], ["As", 0.375, 0.375, 0.3119], ["P", 0.125, 0.625, 0.3119], ["As", 0.375, 0.875, 0.3119], ["P", 0.625, 0.125, 0.3119], ["As", 0.875, 0.375, 0.3119], ["P", 0.625, 0.625, 0.3119], ["As", 0.875, 0.875, 0.3119], ["In", 0.004, 0.0, 0.2674], ["In", 0.246, 0.25, 0.2674], ["In", 0.004, 0.5, 0.2674], ["In", 0.246, 0.75, 0.2674], ["In", 0.504, 0.0, 0.2674], ["In", 0.746, 0.25, 0.2674], ["In", 0.504, 0.5, 0.2674], ["In", 0.746, 0.75, 0.2674], ["P", 0.125, 0.375, 0.2228], ["As", 0.375, 0.125, 0.2228], ["P", 0.125, 0.875, 0.2228], ["As", 0.375, 0.625, 0.2228], ["P", 0.625, 0.375, 0.2228], ["As", 0.875, 0.125, 0.2228], ["P", 0.625, 0.875, 0.2228], ["As", 0.875, 0.625, 0.2228], ["In", 0.004, 0.25, 0.1783], ["In", 0.246, 0.0, 0.1783], ["In", 0.004, 0.75, 0.1783], ["In", 0.246, 0.5, 0.1783], ["In", 0.504, 0.25, 0.1783], ["In", 0.746, 0.0, 0.1783], ["In", 0.504, 0.75, 0.1783], ["In", 0.746, 0.5, 0.1783], ["P", 0.125, 0.125, 0.1337], ["As", 0.375, 0.375, 0.1337], ["P", 0.125, 0.625, 0.1337], ["As", 0.375, 0.875, 0.1337], ["P", 0.625, 0.125, 0.1337], ["As", 0.875, 0.375, 0.1337], ["P", 0.625, 0.625, 0.1337], ["As", 0.875, 0.875, 0.1337], ["In", 0.9987, 0.0036, 0.0889], ["In", 0.2489, 0.2444, 0.0866], ["In", 0.009, 0.4942, 0.0892], ["In", 0.2493, 0.7455, 0.0902], ["In", 0.5062, 0.9988, 0.0862], ["In", 0.7514, 0.2466, 0.0891], ["In", 0.505, 0.5004, 0.0886], ["In", 0.7419, 0.7564, 0.0882], ["P", 0.12, 0.3652, 0.0427], ["As", 0.3759, 0.1182, 0.0387], ["P", 0.1286, 0.8778, 0.0479], ["As", 0.3662, 0.6151, 0.0437], ["P", 0.638, 0.3791, 0.0449], ["As", 0.8683, 0.1208, 0.0401], ["P", 0.6246, 0.8738, 0.0393], ["As", 0.8838, 0.6314, 0.0479], ["In", 0.0173, 0.2236, 0.9963], ["In", 0.2348, 0.9863, 0.9947], ["In", 0.0236, 0.7453, 0.0044], ["In", 0.2337, 0.4905, 0.996], ["In", 0.5099, 0.2623, 0.0018], ["In", 0.7203, 0.0246, 0.9919], ["In", 0.4897, 0.7429, 0.9968], ["In", 0.7531, 0.5188, 0.0031], ["Mg", 0.8752, 0.9302, 0.6424], ["O", 0.5901, 0.3653, 0.6496], ["Mg", 0.7854, 0.9975, 0.8135], ["O", 0.9726, 0.2791, 0.5536], ["O", 0.0859, 0.0091, 0.8002], ["Mg", 0.8947, 0.2118, 0.5086], ["Mg", 0.5084, 0.7123, 0.588], ["O", 0.9961, 0.4019, 0.6288], ["O", 0.6588, 0.8106, 0.7245], ["O", 0.4753, 0.0679, 0.5121], ["Mg", 0.2909, 0.6969, 0.7574], ["Mg", 0.3154, 0.8962, 0.9032], ["O", 0.2231, 0.2378, 0.5441], ["Mg", 0.9136, 0.5298, 0.6687], ["O", 0.0376, 0.7974, 0.7382], ["O", 0.3261, 0.0563, 0.9184], ["O", 0.4628, 0.8826, 0.9605], ["O", 0.4999, 0.9923, 0.6676], ["O", 0.8028, 0.9971, 0.9404], ["O", 0.4112, 0.2167, 0.6734], ["Mg", 0.7757, 0.2793, 0.8404], ["Mg", 0.4438, 0.3841, 0.6749], ["Mg", 0.099, 0.98, 0.6717], ["O", 0.7826, 0.536, 0.5309], ["O", 0.9614, 0.0621, 0.5084], ["O", 0.5684, 0.8147, 0.8068], ["Mg", 0.6324, 0.8307, 0.526], ["Mg", 0.485, 0.492, 0.5448], ["O", 0.9952, 0.2114, 0.7183], ["O", 0.1195, 0.6194, 0.9752], ["O", 0.8324, 0.8508, 0.7941], ["O", 0.9761, 0.4797, 0.7717], ["O", 0.065, 0.2568, 0.7918], ["Mg", 0.9265, 0.3244, 0.7559], ["O", 0.5401, 0.6907, 0.5296], ["O", 0.5916, 0.1355, 0.9686], ["O", 0.6096, 0.1395, 0.597], ["Mg", 0.9785, 0.7532, 0.6012], ["Mg", 0.8593, 0.9215, 0.509], ["O", 0.9694, 0.2798, 0.9402], ["O", 0.1499, 0.1844, 0.6338], ["Mg", 0.4688, 0.0411, 0.9459], ["Mg", 0.7055, 0.9925, 0.584], ["O", 0.1925, 0.0192, 0.7214], ["Mg", 0.8196, 0.5148, 0.7436], ["Mg", 0.0676, 0.8789, 0.9175], ["Mg", 0.2095, 0.5603, 0.6822], ["Mg", 0.0014, 0.4954, 0.8336], ["Mg", 0.3723, 0.2835, 0.7649], ["Mg", 0.2821, 0.3882, 0.5335], ["O", 0.7229, 0.225, 0.499], ["Mg", 0.5549, 0.9541, 0.8438], ["Mg", 0.2192, 0.0459, 0.6057], ["O", 0.4446, 0.4188, 0.7795], ["O", 0.6214, 0.6142, 0.9787], ["Mg", 0.8851, 0.1189, 0.9074], ["Mg", 0.5866, 0.3086, 0.5947], ["Mg", 0.4037, 0.7922, 0.8217], ["Mg", 0.1435, 0.9038, 0.758], ["O", 0.7782, 0.2821, 0.7802], ["Mg", 0.1385, 0.1689, 0.7435], ["O", 0.3977, 0.9858, 0.8351], ["O", 0.9342, 0.9727, 0.694], ["O", 0.2884, 0.4248, 0.653], ["Mg", 0.1901, 0.2753, 0.8301], ["O", 0.7108, 0.9754, 0.5246], ["O", 0.8868, 0.0907, 0.8461], ["O", 0.8459, 0.0608, 0.7635], ["Mg", 0.114, 0.2984, 0.5907], ["O", 0.8654, 0.766, 0.6449], ["O", 0.135, 0.7046, 0.5825], ["Mg", 0.2516, 0.2682, 0.6711], ["Mg", 0.6041, 0.3563, 0.7812], ["O", 0.9372, 0.5894, 0.581], ["O", 0.3728, 0.4719, 0.8744], ["O", 0.1416, 0.1319, 0.4647], ["O", 0.443, 0.38, 0.965], ["Mg", 0.1279, 0.8302, 0.5422], ["Mg", 0.4085, 0.632, 0.8924], ["O", 0.2084, 0.2519, 0.8886], ["O", 0.2411, 0.6722, 0.8859], ["O", 0.4526, 0.331, 0.5586], ["O", 0.6383, 0.3733, 0.8368], ["O", 0.2082, 0.7349, 0.503], ["Mg", 0.1438, 0.4243, 0.7644], ["O", 0.7545, 0.7468, 0.4977], ["O", 0.3697, 0.0725, 0.5866], ["O", 0.6838, 0.1139, 0.7055], ["O", 0.5751, 0.8808, 0.5781], ["Mg", 0.7935, 0.5112, 0.5897], ["Mg", 0.2394, 0.9759, 0.8223], ["O", 0.7536, 0.5362, 0.6462], ["O", 0.332, 0.551, 0.5386], ["O", 0.2255, 0.4305, 0.9395], ["O", 0.4052, 0.6412, 0.7951], ["Mg", 0.2381, 0.6983, 0.9448], ["Mg", 0.6621, 0.6111, 0.5051], ["O", 0.8657, 0.4034, 0.704], ["O", 0.8524, 0.0639, 0.5921], ["O", 0.7499, 0.6598, 0.8289], ["Mg", 0.4609, 0.1124, 0.6299], ["Mg", 0.6281, 0.115, 0.524], ["Mg", 0.5101, 0.5502, 0.7551], ["O", 0.4775, 0.2511, 0.8936], ["O", 0.6705, 0.5141, 0.7679], ["Mg", 0.8377, 0.8503, 0.9182], ["O", 0.9458, 0.8447, 0.8746], ["O", 0.1463, 0.4547, 0.5666], ["Mg", 0.0734, 0.5452, 0.6105], ["O", 0.2481, 0.9286, 0.6478], ["Mg", 0.9761, 0.741, 0.6878], ["Mg", 0.099, 0.3503, 0.9175], ["Mg", 0.3776, 0.1399, 0.8685], ["O", 0.5669, 0.0108, 0.8983], ["O", 0.1771, 0.9, 0.8694], ["O", 0.1526, 0.1306, 0.978], ["Mg", 0.8925, 0.7464, 0.8331], ["Mg", 0.9865, 0.5937, 0.9348], ["Mg", 0.3718, 0.7176, 0.523], ["Mg", 0.3428, 0.9474, 0.6978], ["Mg", 0.896, 0.6631, 0.5276], ["O", 0.4637, 0.7842, 0.8774], ["O", 0.5736, 0.7205, 0.6462], ["O", 0.5831, 0.4689, 0.4969], ["Mg", 0.4359, 0.6851, 0.6787], ["O", 0.7403, 0.3521, 0.5774], ["Mg", 0.9107, 0.909, 0.7479], ["O", 0.0334, 0.0403, 0.9093], ["Mg", 0.4662, 0.0891, 0.7911], ["O", 0.8767, 0.3567, 0.474], ["O", 0.1877, 0.5771, 0.7412], ["O", 0.2344, 0.3015, 0.732], ["O", 0.19, 0.444, 0.8226], ["O", 0.0457, 0.4919, 0.8939], ["Mg", 0.1708, 0.1161, 0.9201], ["Mg", 0.7451, 0.3691, 0.666], ["O", 0.3051, 0.6542, 0.6464], ["O", 0.0211, 0.5572, 0.5032], ["Mg", 0.8566, 0.3783, 0.9096], ["Mg", 0.3806, 0.1861, 0.546], ["Mg", 0.7358, 0.4996, 0.8253], ["Mg", 0.5669, 0.8568, 0.9175], ["Mg", 0.1263, 0.1228, 0.5218], ["O", 0.3252, 0.1881, 0.8119], ["Mg", 0.2075, 0.5116, 0.8812], ["O", 0.0294, 0.6621, 0.8207], ["O", 0.4901, 0.5382, 0.6968], ["O", 0.861, 0.4212, 0.852], ["Mg", 0.3363, 0.53, 0.609], ["O", 0.4574, 0.0, 0.7433], ["Mg", 0.9706, 0.2959, 0.6705], ["Mg", 0.035, 0.6394, 0.7613], ["Mg", 0.5258, 0.4038, 0.8731], ["Mg", 0.7108, 0.7534, 0.7785], ["Mg", 0.1523, 0.7515, 0.8433], ["Mg", 0.9844, 0.4464, 0.5461], ["Mg", 0.9872, 0.9885, 0.5723], ["Mg", 0.966, 0.1284, 0.7969], ["O", 0.5292, 0.2179, 0.7587], ["O", 0.4985, 0.5478, 0.5987], ["O", 0.3839, 0.7847, 0.7204], ["Mg", 0.7255, 0.3863, 0.5188], ["Mg", 0.8667, 0.1159, 0.7083], ["O", 0.8279, 0.2271, 0.6526], ["O", 0.0582, 0.6121, 0.6638], ["O", 0.7128, 0.9559, 0.6439], ["Mg", 0.5703, 0.8794, 0.635], ["O", 0.7658, 0.2389, 0.8988], ["Mg", 0.622, 0.1685, 0.9073], ["Mg", 0.5886, 0.5382, 0.6467], ["Mg", 0.7393, 0.7078, 0.6762], ["O", 0.3645, 0.7981, 0.5741], ["O", 0.3375, 0.3593, 0.4763], ["Mg", 0.7013, 0.6185, 0.9258], ["Mg", 0.5113, 0.8488, 0.7499], ["Mg", 0.426, 0.9443, 0.5586], ["Mg", 0.5018, 0.5247, 0.954], ["O", 0.9607, 0.7635, 0.9475], ["O", 0.6981, 0.7702, 0.9057], ["Mg", 0.3485, 0.4967, 0.8155], ["Mg", 0.1677, 0.6003, 0.5351], ["Mg", 0.3474, 0.3387, 0.9172], ["Mg", 0.0157, 0.9818, 0.8545], ["Mg", 0.6551, 0.9564, 0.6992], ["O", 0.8615, 0.6467, 0.7154], ["O", 0.3945, 0.8493, 0.4797], ["O", 0.392, 0.6446, 0.9518], ["O", 0.9523, 0.8263, 0.5454], ["O", 0.633, 0.0587, 0.81], ["O", 0.8278, 0.5202, 0.9441], ["O", 0.1466, 0.9911, 0.555], ["Mg", 0.2495, 0.7843, 0.6174], ["Mg", 0.5082, 0.1284, 0.7097], ["O", 0.2468, 0.8191, 0.796], ["Mg", 0.8577, 0.2358, 0.5943], ["O", 0.2096, 0.8597, 0.9508], ["Mg", 0.7063, 0.1238, 0.6462], ["Mg", 0.6159, 0.7111, 0.8558], ["O", 0.5711, 0.559, 0.8972], ["O", 0.0281, 0.911, 0.6219], ["Mg", 0.6936, 0.1491, 0.7639], ["O", 0.8999, 0.8907, 0.4547]]}, "definitions": "The barrier for holes is the channel's valence edge less the insulator's, and that for electrons is the insulator's conduction edge less the channel's. By our own rule, the glass's valence edge passes over one filled level for every 20 anions, which in oxides usually puts it 0.2 to 0.7 eV under the highest, and with nitrogen can put it further. Its conduction edge passes over up to as many empty levels that are spread over fewer than ten atoms.", "run_times": ["r²SCAN and HSE06 on the channel's crystal in our DFT code (8 atoms): 118 s on 16 vCPUs (AMD EPYC).", "melt, quench and vibrations of the glass with PET-MAD, 6 runs (132 atoms): 2,167 to 2,276 s each on 4 vCPUs (AMD EPYC).", "r²SCAN relaxation of the glass in our DFT code, 6 runs (132 atoms): 111 to 925 s each on 16 vCPUs (AMD EPYC, Intel Xeon).", "levels of the glass in our DFT code, once with HSE06 and twice with dielectric-dependent PBE0, 6 runs (132 atoms): 323 to 548 s each on 16 vCPUs (AMD EPYC).", "melt and quench of the insulator on the channel with PET-MAD, 10 runs (290 atoms): 1,223 to 3,472 s each on 16 vCPUs (AMD EPYC).", "r²SCAN relaxation of the stack in our DFT code, 10 runs (290 atoms): 247 to 987 s each on 16 vCPUs (AMD EPYC, Intel Xeon)."]}